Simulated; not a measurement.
{"material": "amorphous SiO₂/largely crystalline HfO₂ with an oxide layer of 75% Nb and 25% Ge", "family": "dipole layers between amorphous silica and largely crystalline hafnia", "design": {"dopant": "Ge", "codopant": "Nb", "share": 75}, "added_cations_1e14_per_cm2": {"Ge": 1.81, "Nb": 5.44}, "method": "Learned potentials made this structure. NEP89 quenched the two films, and PET-MAD relaxed them, and then, with every mass set to 25 u, melted the middle of the stack at 5000 K, held it at 3200 K for 4.5 ps, cooled it to 1400 K in 9 ps and then to 100 K, and relaxed it. r²SCAN at 500 eV (PAW, Γ point, dipole correction) then relaxed it for up to 12 steps, towards 0.12 eV/Å. Atoms tagged 0 stayed where the potentials put them, and those tagged 2 moved as one body. The undoped stacks' and crystalline oxides' values were calculated beforehand in the DFT code, with the same PAW files. A threshold shift is the vacuum step of a blank, which is the same stack with a layer of HfO₂, less this stack's.", "check_against_measurements": "This method missed its check: for six elements, differences between mean shifts were 0.32 V off, where 0.25 was allowed and predicting no change gives 0.44. That supports a large change's direction, and not its size. The other quantities are unchecked. No measured shift was compared for Ge. No measured shift was compared for Nb.", "limits": "There is no silicon channel, gate metal or fixed charge, and the layer was put at the interface by hand. The potentials have no explicit long-range electrostatics. PET-MAD's energies favour large dipoles more than r²SCAN's do, so it probably exaggerates differences between layers. The slab's free faces can set its gap. The melt's height is fixed by an assumed volume for each oxide, which the added thickness mostly repeats.", "note": "This is one small glass. Its step scatters from glass to glass by 0.6 to 1.2 V, depending on the layer, so only the mean of many is a prediction. A state's shares are as the DFT code divides it among the atoms, and another division would give other shares.", "zero_of_the_shifts": "The blank only adds HfO₂ to HfO₂, which should shift nothing, yet its vacuum step lies 0.26 ± 0.05 V from that of the stack with no layer, for an unknown cause. So the zero of these shifts is unsure by about that much, and those from the blank were mostly more negative than the measured ones. This layer's mean shift is negative from the blank and positive from the stack with no layer, so the calculation doesn't show which way it moves a threshold.", "threshold_shift_of_all_cells_V": {"mean": -0.16, "standard_error": 0.061, "cells": 126, "mean_from_the_stack_with_no_layer": 0.1}, "r2SCAN": {"vacuum_step_hafnia_less_silica_eV": -1.374, "slab_gap_eV": 3.024, "highest_filled_state_shares": {"O": 0.95, "Si": 0.0, "Hf": 0.05, "Nb": 0.0, "Ge": 0.0}, "lowest_empty_state_shares": {"O": 0.34, "Si": 0.0, "Hf": 0.04, "Nb": 0.62, "Ge": 0.0}, "threshold_shift_V": 0.078, "largest_force_left_eV_per_angstrom": 0.096, "dopants": {"Ge": {"effective_coordination_number": 4.0, "oxygen_bond_angstrom": 1.754, "share_of_its_oxygens_on_Si": 0.25, "share_of_its_oxygens_on_Hf": 0.62}, "Nb": {"effective_coordination_number": 4.63, "oxygen_bond_angstrom": 1.921, "share_of_its_oxygens_on_Si": 0.15, "share_of_its_oxygens_on_Hf": 0.69}}, "Si_O_Si_bridges": 42, "oxygens_on_one_Si": 12, "O_O_bonds": 0}, "structure_from_the_learned_potentials": {"cell_angstrom": [10.5, 10.5, 30.0], "elements": "O O Si O O O O Si O O O Si O O O Si O Si Si O O O O O O O Si O Si Si O O O Si O O Si O Si O Si O O O O Si O O Si O Si O O O O Si O O Si O O Si Si O O Si Si O Si Si O O O O Hf O O O O O O O O O Hf Hf O Hf Hf O O Hf O Hf O O O Hf O Hf Hf O O O O O O Hf Hf O O O Hf Hf O O Hf O Hf O O Hf O O O Hf O O O O Hf Hf O Hf O O O Hf O O O O Hf Hf Nb O Ge O O O Nb O O O O O O O O O Nb Nb Ge O O O O O O Nb Nb", "tags": "100010011000011001001011001001101010111110011001111100111000010011110011221211122212221211122112112121212221221112121211222212211112221121112121111111111111111111111111111", "positions_angstrom": [[6.446, 9.408, 10.036], [10.329, 9.98, 5.692], [3.38, 1.358, 6.396], [6.757, 5.049, 8.589], [0.727, 9.378, 10.225], [6.169, 8.656, 5.892], [4.841, 9.188, 8.075], [5.308, 10.378, 14.344], [5.207, 3.741, 18.006], [3.032, 5.545, 5.467], [8.821, 7.913, 5.768], [7.364, 7.682, 6.436], [7.902, 3.769, 6.62], [7.922, 7.496, 10.659], [2.991, 2.453, 10.646], [0.332, 0.782, 6.511], [10.494, 8.426, 7.801], [4.02, 2.141, 9.454], [10.331, 9.633, 8.89], [9.469, 2.91, 8.617], [9.076, 4.158, 10.946], [4.723, 3.605, 9.217], [4.398, 6.232, 9.421], [4.796, 0.791, 9.949], [10.488, 4.592, 6.912], [1.016, 7.548, 5.502], [10.197, 3.504, 9.972], [3.54, 8.05, 6.13], [9.413, 3.357, 7.056], [3.624, 7.139, 10.552], [10.067, 4.147, 13.456], [0.295, 0.471, 8.114], [0.499, 2.474, 10.961], [10.304, 8.426, 6.17], [3.998, 6.467, 11.98], [1.853, 0.997, 6.075], [1.045, 8.174, 11.272], [6.049, 5.139, 11.106], [1.071, 4.646, 13.756], [7.645, 3.41, 13.157], [1.902, 2.684, 11.806], [9.912, 2.078, 6.188], [6.963, 6.157, 6.132], [4.897, 4.108, 13.138], [0.792, 4.589, 9.379], [3.625, 4.202, 6.234], [1.872, 6.428, 7.633], [1.663, 8.687, 12.706], [7.664, 8.559, 9.475], [3.987, 8.723, 10.457], [5.479, 4.993, 9.595], [2.186, 1.775, 13.135], [3.558, 1.579, 8.002], [3.666, 2.724, 5.544], [5.887, 6.484, 13.634], [4.947, 9.715, 9.609], [2.727, 8.342, 18.283], [4.324, 0.111, 5.928], [2.386, 6.914, 6.149], [5.187, 4.408, 6.601], [7.48, 7.823, 8.035], [8.659, 7.36, 12.093], [4.714, 9.126, 6.473], [2.556, 3.998, 7.457], [10.219, 7.378, 11.698], [8.767, 4.383, 12.534], [5.231, 5.526, 12.469], [1.926, 4.212, 12.436], [6.7, 4.818, 6.978], [1.29, 4.928, 7.869], [8.317, 5.926, 12.721], [8.805, 9.694, 9.344], [6.364, 5.653, 24.468], [1.114, 8.407, 22.708], [4.597, 3.74, 19.956], [1.106, 5.679, 22.516], [7.93, 8.849, 18.845], [3.555, 5.847, 14.923], [1.694, 7.075, 20.281], [4.618, 8.409, 22.696], [4.616, 0.434, 22.511], [6.364, 0.403, 24.464], [6.356, 10.034, 20.838], [2.861, 5.654, 24.462], [9.866, 9.527, 23.005], [8.112, 1.69, 24.101], [2.86, 4.401, 20.895], [8.113, 6.939, 24.098], [9.094, 7.185, 17.89], [6.34, 4.302, 20.808], [1.518, 0.298, 18.679], [4.614, 1.692, 24.095], [4.612, 3.157, 22.706], [4.055, 4.928, 16.782], [5.399, 8.215, 19.224], [9.864, 8.092, 24.533], [2.013, 7.125, 10.508], [3.664, 7.369, 19.691], [6.362, 8.094, 24.52], [4.558, 0.349, 20.356], [4.614, 6.944, 24.09], [4.45, 3.164, 15.602], [6.362, 2.844, 24.529], [2.082, 5.286, 17.144], [1.11, 3.154, 22.705], [9.861, 5.65, 24.468], [8.12, 8.404, 22.708], [5.22, 1.837, 17.347], [9.859, 4.274, 22.998], [9.86, 2.842, 24.526], [4.025, 5.588, 18.957], [9.786, 4.357, 20.904], [8.248, 10.317, 20.188], [2.86, 4.275, 22.998], [1.771, 0.452, 15.83], [2.867, 8.093, 24.519], [1.124, 9.074, 19.729], [9.867, 0.401, 24.477], [2.621, 2.016, 15.061], [3.05, 9.401, 20.739], [2.861, 2.843, 24.525], [2.867, 9.526, 22.994], [8.119, 0.428, 22.52], [4.615, 5.679, 22.513], [9.943, 9.514, 20.819], [1.112, 1.69, 24.097], [2.868, 0.402, 24.462], [0.027, 8.384, 18.269], [9.727, 5.853, 16.402], [3.19, 1.974, 20.172], [3.001, 9.733, 16.795], [6.364, 4.275, 23.0], [8.11, 3.15, 22.705], [1.111, 6.941, 24.097], [2.659, 8.257, 15.374], [9.96, 2.901, 16.751], [8.111, 5.678, 22.516], [1.094, 5.147, 20.376], [7.861, 6.261, 19.217], [5.578, 1.916, 19.55], [1.109, 0.432, 22.516], [1.486, 3.754, 15.104], [6.37, 9.526, 22.994], [6.044, 2.893, 14.15], [8.537, 9.232, 15.013], [6.778, 0.413, 17.614], [1.325, 7.937, 14.264], [3.036, 2.248, 17.397], [10.367, 5.626, 18.746], [5.397, 1.202, 13.411], [0.382, 4.609, 17.136], [6.933, 2.407, 16.132], [8.337, 8.513, 13.217], [8.953, 1.084, 18.859], [1.058, 3.423, 18.941], [4.717, 8.99, 13.848], [6.85, 10.119, 14.808], [1.063, 6.23, 14.045], [4.371, 0.547, 15.613], [5.446, 6.292, 16.451], [8.077, 4.626, 19.998], [4.703, 7.249, 14.934], [2.028, 1.963, 18.831], [8.081, 3.511, 18.621], [10.353, 8.596, 14.98], [4.974, 8.698, 16.449], [7.822, 8.191, 16.439], [9.066, 0.376, 15.947], [4.436, 10.467, 18.257], [6.22, 9.108, 17.823], [8.542, 1.758, 17.124]]}, "structure_after_r2SCAN": {"cell_angstrom": [10.5, 10.5, 30.0], "elements": "O O Si O O O O Si O O O Si O O O Si O Si Si O O O O O O O Si O Si Si O O O Si O O Si O Si O Si O O O O Si O O Si O Si O O O O Si O O Si O O Si Si O O Si Si O Si Si O O O O Hf O O O O O O O O O Hf Hf O Hf Hf O O Hf O Hf O O O Hf O Hf Hf O O O O O O Hf Hf O O O Hf Hf O O Hf O Hf O O Hf O O O Hf O O O O Hf Hf O Hf O O O Hf O O O O Hf Hf Nb O Ge O O O Nb O O O O O O O O O Nb Nb Ge O O O O O O Nb Nb", "tags": "100010011000011001001011001001101010111110011001111100111000010011110011221211122212221211122112112121212221221112121211222212211112221121112121111111111111111111111111111", "positions_angstrom": [[6.458, 9.354, 10.061], [10.329, 9.98, 5.692], [3.38, 1.358, 6.396], [6.757, 5.049, 8.589], [0.783, 9.378, 10.179], [6.169, 8.656, 5.892], [4.841, 9.188, 8.075], [5.244, 10.182, 14.099], [5.11, 3.519, 17.742], [3.032, 5.545, 5.467], [8.821, 7.913, 5.768], [7.364, 7.682, 6.436], [7.902, 3.769, 6.62], [7.882, 7.342, 10.565], [2.981, 2.367, 10.563], [0.332, 0.782, 6.511], [10.494, 8.426, 7.801], [4.065, 2.121, 9.426], [10.331, 9.633, 8.89], [9.469, 2.91, 8.617], [9.072, 4.141, 10.906], [4.723, 3.605, 9.217], [4.436, 6.243, 9.386], [4.878, 0.789, 9.908], [10.488, 4.592, 6.912], [1.016, 7.548, 5.502], [10.197, 3.498, 9.943], [3.54, 8.05, 6.13], [9.413, 3.357, 7.056], [3.652, 7.128, 10.521], [10.041, 3.948, 13.377], [0.295, 0.471, 8.114], [0.463, 2.39, 10.858], [10.304, 8.426, 6.17], [3.998, 6.396, 11.935], [1.853, 0.997, 6.075], [1.05, 8.121, 11.164], [6.082, 5.096, 11.063], [1.042, 4.486, 13.62], [7.576, 3.358, 13.054], [1.867, 2.564, 11.68], [9.912, 2.078, 6.188], [6.963, 6.157, 6.132], [4.806, 3.93, 12.936], [0.798, 4.586, 9.38], [3.625, 4.202, 6.234], [1.872, 6.428, 7.633], [1.62, 8.597, 12.62], [7.668, 8.51, 9.479], [4.005, 8.714, 10.464], [5.484, 4.987, 9.569], [2.114, 1.605, 12.963], [3.558, 1.579, 8.002], [3.666, 2.724, 5.544], [5.899, 6.265, 13.575], [4.975, 9.698, 9.609], [2.64, 8.096, 17.993], [4.324, 0.111, 5.928], [2.386, 6.914, 6.149], [5.187, 4.408, 6.601], [7.48, 7.823, 8.035], [8.675, 7.252, 11.962], [4.714, 9.126, 6.473], [2.556, 3.998, 7.457], [10.218, 7.299, 11.511], [8.744, 4.307, 12.489], [5.197, 5.384, 12.389], [1.909, 4.08, 12.316], [6.7, 4.818, 6.978], [1.29, 4.928, 7.869], [8.399, 5.87, 12.724], [8.825, 9.637, 9.412], [6.238, 5.287, 24.108], [0.988, 8.041, 22.347], [4.485, 3.496, 19.673], [0.979, 5.314, 22.156], [7.862, 8.596, 18.548], [3.48, 5.644, 14.7], [1.56, 6.793, 19.93], [4.491, 8.043, 22.335], [4.49, 0.068, 22.15], [6.238, 0.037, 24.103], [6.234, 9.754, 20.466], [2.735, 5.289, 24.102], [9.74, 9.161, 22.645], [7.986, 1.324, 23.74], [2.711, 4.09, 20.56], [7.986, 6.573, 23.737], [8.968, 6.922, 17.573], [6.266, 4.012, 20.474], [1.464, 0.004, 18.345], [4.488, 1.326, 23.734], [4.486, 2.792, 22.345], [3.937, 4.726, 16.54], [5.303, 7.92, 18.898], [9.737, 7.726, 24.172], [2.047, 7.09, 10.424], [3.554, 7.124, 19.403], [6.235, 7.728, 24.159], [4.431, 0.091, 20.042], [4.487, 6.578, 23.729], [4.392, 2.958, 15.364], [6.235, 2.478, 24.169], [1.966, 5.138, 16.979], [0.983, 2.789, 22.344], [9.734, 5.284, 24.108], [7.993, 8.038, 22.347], [5.17, 1.618, 17.099], [9.733, 3.908, 22.637], [9.734, 2.476, 24.165], [3.906, 5.33, 18.708], [9.672, 4.039, 20.559], [8.139, 10.088, 19.865], [2.734, 3.909, 22.637], [1.685, 0.226, 15.562], [2.741, 7.728, 24.158], [0.997, 8.785, 19.412], [9.741, 0.036, 24.116], [2.566, 1.795, 14.87], [2.943, 9.09, 20.421], [2.735, 2.477, 24.164], [2.74, 9.16, 22.633], [7.993, 0.062, 22.159], [4.488, 5.313, 22.152], [9.8, 9.207, 20.475], [0.986, 1.324, 23.736], [2.742, 0.036, 24.101], [-0.068, 8.083, 17.952], [9.652, 5.637, 16.076], [3.051, 1.683, 19.88], [2.915, 9.534, 16.56], [6.237, 3.909, 22.639], [7.984, 2.785, 22.345], [0.984, 6.575, 23.736], [2.601, 8.046, 15.178], [9.858, 2.7, 16.433], [7.985, 5.312, 22.155], [0.972, 4.866, 20.021], [7.679, 6.004, 18.863], [5.445, 1.679, 19.286], [0.983, 0.066, 22.155], [1.473, 3.599, 14.967], [6.244, 9.161, 22.634], [5.96, 2.699, 13.932], [8.462, 9.061, 14.809], [6.746, 0.213, 17.477], [1.24, 7.763, 14.11], [2.968, 1.994, 17.131], [10.133, 5.317, 18.454], [5.358, 1.003, 13.16], [0.293, 4.397, 16.812], [6.857, 2.146, 15.88], [8.318, 8.477, 12.983], [8.977, 0.859, 18.604], [0.948, 3.153, 18.6], [4.653, 8.785, 13.611], [6.764, 9.937, 14.627], [0.998, 6.067, 13.86], [4.289, 0.351, 15.357], [5.292, 6.129, 16.313], [7.982, 4.387, 19.646], [4.617, 7.073, 14.744], [1.916, 1.693, 18.528], [7.945, 3.217, 18.302], [10.257, 8.356, 14.832], [4.912, 8.534, 16.174], [7.701, 7.945, 16.16], [9.007, 0.18, 15.711], [4.385, 10.217, 17.975], [6.146, 8.883, 17.569], [8.483, 1.553, 16.902]]}, "run_times": ["melt and quench of 2 cells with the learned potential PET-MAD, 64 runs (171 atoms): 3,231 to 6,951 s each on 4 vCPUs (AMD EPYC).", "r²SCAN relaxation, 127 runs (171 atoms): 97 to 907 s each on 16 vCPUs (AMD EPYC, Intel Xeon).", "HSE06 single point, 4 runs (171 atoms): 388 to 1,281 s each on 16 vCPUs (AMD EPYC, Intel Xeon)."]}